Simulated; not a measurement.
{"formula": "YBiMoO6", "space_group": "P-31c", "property": "spin–orbit splittings at the band edges", "method": {"name": "r²SCAN with spin–orbit coupling", "program": "dft", "known_error": "In our tests on 11 semiconductors with no atom heavier than tellurium, r²SCAN's split-off energies were typically 5% under the measured ones (in Carrier and Wei, arXiv:cond-mat/0403409), while its gaps are usually too narrow, and its spin splittings have had only one test against measurement (Sakano et al., arXiv:1205.3005)."}, "notes": ["The bands, and so the gap, were made self-consistent with spin–orbit coupling, with no atom moved.", "The crystal has an inversion, which with time reversal keeps every level twofold, so no band's spins are split.", "The remaining notes are on the crystal's structure and ground state.", "The gap in r²SCAN is typically 20 to 30% too narrow, by our tests.", "With spin–orbit coupling a gap in r²SCAN is usually too narrow, so it needn't be nearer the real one than the gap without."], "values": {"r²SCAN_gap_without_the_coupling_eV": 1.19, "r²SCAN_gap_with_the_coupling_eV": 1.07, "valence_top_at": "Γ", "conduction_bottom_at": "M", "valence_spin_splitting_meV": 0, "valence_spin_splitting_coefficient_α_eV_Å": 0, "conduction_spin_splitting_meV": 0, "conduction_spin_splitting_coefficient_α_eV_Å": 0}, "structure": {"cell": {"a": 5.536, "c": 9.488}, "sites": [["Y", "2c", "1/3", "2/3", 0.25], ["Bi", "2b", 0, 0, 0], ["Mo", "2d", "2/3", "1/3", 0.25], ["O", "12i", 0.0432, 0.38, 0.6369]], "relaxed_in": "r²SCAN", "starting_structure": "a calculated one from the Alexandria database"}, "ground_state": {"method": "r²SCAN", "program": "dft", "energy_above_hull_meV_per_atom": 144, "magnetic_order": "none"}, "notes_on_the_results": {"notes": ["Without the coupling, neither edge is a threefold level that lies clear of the other bands, so no split-off energy is given."]}, "run_times": {"this_property": ["r²SCAN+SOC single point with band energies (18 atoms, 48 k-points, with a search for the band edges over many further k-points): 12 s on 16 vCPUs (AMD EPYC)."]}}